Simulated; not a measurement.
{"formula": "Ca2InNbO6", "space_group": "P2_1/c", "property": "relaxed structure and ground state", "method": {"name": "r²SCAN", "program": "dft", "in_general": "The crystal is relaxed with density functional theory in a plane-wave PAW code, using r²SCAN, a meta-GGA functional, with spin. DFT starts from a learned potential's guess (PET-MAD or PET-OMat) where that lies near the starting structure, and from the starting structure too where the guess goes far. A few collinear magnetic orders are tried wherever a moment survives, and the relaxation keeps the starting symmetry unless such an order lowers it. All this is at 0 K, for perfectly ordered crystals, without zero-point energy, spin–orbit coupling, a Hubbard U or long-range dispersion forces."}, "values": {"volume_Å3_per_atom": 12.49, "density_g_per_cm3": 5.11, "formation_energy_eV_per_atom": -2.902, "cohesive_energy_eV_per_atom": 5.91, "band_gap_eV": 4.04, "least_direct_gap_eV": 4.24, "magnetic_order": "none"}, "structure": {"cell": {"a": 5.512, "b": 5.722, "c": 9.659, "beta": 124.95}, "sites": [["Ca", "4e", 0.262, -0.0552, 0.7474], ["In", "2a", 0, 0, 0], ["Nb", "2d", 0.5, 0, 0.5], ["O", "4e", 0.1549, -0.0406, 0.2609], ["O", "4e", 0.2596, 0.1897, 0.5516], ["O", "4e", 0.3741, 0.7122, 0.5597]], "relaxed_in": "r²SCAN", "starting_structure": "a measured one from the Crystallography Open Database", "before_relaxation": {"space_group": "P2_1/c", "cell": {"a": 5.528, "b": 5.711, "c": 9.666, "beta": 124.89}, "sites": [["Ca", "4e", 0.25, 0, 0.75], ["In", "2a", 0, 0, 0], ["Nb", "2d", 0.5, 0, 0.5], ["O", "4e", 0.1573, 0, 0.2613], ["O", "4e", 0.2613, 0.1867, 0.552], ["O", "4e", 0.3653, 0.7093, 0.552]]}}, "measured": ["The calculation began from the structure of COD 1533610 (Journal of Solid State Chemistry 177 979 2004)."], "notes_on_the_results": {"notes": ["Relaxed Ca₂InNbO₆: space group P2_1/c, 20 atoms in the primitive cell, 12.49 Å³ per atom, 5.11 g/cm³", "Neighbours: Ca has 8 O at 2.32 to 2.85 Å [1 more O at 3.31 Å]. In has 6 O (2 at 2.15, 2 at 2.16 and 2 at 2.17 Å) [InO₆ octahedron, angles 87 to 93°]. Nb has 6 O (2 at 1.98, 2 at 1.99 and 2 at 2.00 Å) [NbO₆ octahedron]. O1 has 1 Nb at 1.99 Å, 1 In at 2.16 Å and 2 Ca at 2.32 and 2.41 Å. O2 has 1 Nb at 1.98 Å, 1 In at 2.15 Å and 3 Ca (1 at 2.35, 1 at 2.64 and 1 at 2.77 Å). O3 has 1 Nb at 2.00 Å, 1 In at 2.17 Å and 3 Ca (1 at 2.36, 1 at 2.59 and 1 at 2.85 Å). The shortest Ca–In distance is 3.21 Å, Ca–Nb 3.24 Å, Ca–Ca 3.86 Å and In–Nb 3.96 Å.", "DFT ends in this structure both from the starting structure and from a learned potential's guess.", "Formation energy: −2.902 eV per atom, from fcc Ca (space group Fm-3m), tetragonal In (space group I4/mmm), bcc Nb (space group Im-3m) and O₂ molecules.", "Magnetism: no moments survive from a start with parallel spins.", "Band gap (r²SCAN): 4.04 eV, indirect, from a point near k = (0.26, 0.32, −0.15) to Γ. The least direct gap is 4.24 eV, at a point near k = (0.06, 0, 0.02). Here k is in the reciprocal axes of the conventional cell."]}, "run_times": {"this_calculation": ["The learned potential PET-MAD, first guess at the structure, which DFT may not use (20 atoms): 15 s on 4 vCPUs (AMD EPYC).", "r²SCAN single point, 2 runs (20 atoms, 36 k-points, spin-polarised): 71 to 80 s each on 4 vCPUs (Intel Xeon).", "r²SCAN single point (20 atoms, 150 k-points): 11 s on 16 vCPUs (Intel Xeon).", "r²SCAN relaxation (20 atoms, 36 k-points, 5 steps): 25 s on 16 vCPUs (Intel Xeon).", "r²SCAN relaxation (20 atoms, 24 k-points, 7 steps): 1.7 min on 4 vCPUs (Intel Xeon).", "r²SCAN single point with band energies (20 atoms, 36 k-points, bands at 92 k-points): 8 s on 16 vCPUs (AMD EPYC).", "r²SCAN single point with band energies, 2 runs (20 atoms, 36 k-points, bands at 27 k-points): 19 to 23 s each on 4 vCPUs (Intel Xeon).", "Together these used 32 vCPU-minutes."]}}